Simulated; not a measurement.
{"series": "Core levels after adsorption of O3 on the bare (100) faces of cubic nitrides and carbides", "what_changes": "the compound", "about": "These values are gathered from the members' own records, and the series may have further members that aren't given here. A pair of members is compared in the methods that have both. The methods disagree on it if two put it in opposite orders, each by more than any stated margin, and it's otherwise too close to tell if one is within that margin. Signs are counted likewise. A percentage is null where the mean size is within the margin. Agreement between methods doesn't show that they're right.", "quantities": [{"quantity": "O 1s binding energy from the Fermi level, in eV", "methods_and_checks": ["Plane-wave PAW DFT in VASP 6.6.1, as the difference of total energies with and without a core hole, corrected on a surface for the hole's periodic images. Each functional takes the same structure, which r²SCAN+rVV10 in our DFT code relaxed, mostly from a learned potential's proposal. Each element's binding energies are tied to one measured line, so the functionals' agreement on their size shows little, and it's their changes between members that test them. The runs have a frozen core, and on our test molecules r²SCAN's 2p shifts of Al, Si, P and S were on average 6 to 7% larger than all-electron PySCF's, by up to 0.6 eV, and some metals' were off by as large a share or more. A small shift whose initial- and final-state parts nearly cancel can be off by a larger one. A member with unlike atoms of an element gives the sort that its note names. Unless the quantity names an element, that atom can be of another element from one member to the next, as the one that binds comes first. Outside metals each face has its own zero, its vacuum level, so a change of binding energy between faces includes that of their potentials, and spectra wouldn't show it as it stands. Members can differ in their site and coverage, and their own records have the known errors."], "members": [{"member": "bare TiN(100)", "note": "1s of O in O3, bonded to O, and to Ti of the surface; its sort is unchecked against measurements", "r²SCAN": 530.94, "RPBE": 530.87, "PBEsol": 531.01}, {"member": "bare cubic TaN(100), distorted", "note": "1s of O in O3, bonded to O, and to Ta of the surface; its own record has a doubt; its sort is unchecked against measurements. Here the slab is probably too thin or too distorted, so Ta's lines may be off by 0.8 eV, which can be most of a shift, and others are less sure.", "r²SCAN": 531.28, "RPBE": 531.21, "PBEsol": 531.35}], "agreement": {"margin": 0.1, "all methods": {"on_each_member's_sign": {"agree": 2, "disagree": 0}, "on_each_pair's_order": {"agree": 1, "disagree": 0}}, "RPBE against r²SCAN": {"on_each_member's_sign": {"agree": 2, "disagree": 0}, "on_each_pair's_order": {"agree": 1, "disagree": 0}, "mean_difference": -0.07, "mean_absolute_difference_as_percent_of_the_mean_size": 0.0, "mean_absolute_difference_in_changes_between_members_as_percent_of_their_mean_size": 0.0}, "PBEsol against r²SCAN": {"on_each_member's_sign": {"agree": 2, "disagree": 0}, "on_each_pair's_order": {"agree": 1, "disagree": 0}, "mean_difference": 0.07, "mean_absolute_difference_as_percent_of_the_mean_size": 0.0, "mean_absolute_difference_in_changes_between_members_as_percent_of_their_mean_size": 0.0}}}, {"quantity": "shift from free O3's O bonded to O, in eV", "methods_and_checks": ["Plane-wave PAW DFT in VASP 6.6.1, as the difference of total energies with and without a core hole, corrected on a surface for the hole's periodic images. Each functional takes the same structure, which r²SCAN+rVV10 in our DFT code relaxed, mostly from a learned potential's proposal. Each element's binding energies are tied to one measured line, so the functionals' agreement on their size shows little, and it's their changes between members that test them. The runs have a frozen core, and on our test molecules r²SCAN's 2p shifts of Al, Si, P and S were on average 6 to 7% larger than all-electron PySCF's, by up to 0.6 eV, and some metals' were off by as large a share or more. A small shift whose initial- and final-state parts nearly cancel can be off by a larger one. A member with unlike atoms of an element gives the sort that its note names. Unless the quantity names an element, that atom can be of another element from one member to the next, as the one that binds comes first. Outside metals each face has its own zero, its vacuum level, so a change of binding energy between faces includes that of their potentials, and spectra wouldn't show it as it stands. Members can differ in their site and coverage, and their own records have the known errors."], "members": [{"member": "bare TiN(100)", "note": "1s of O in O3, bonded to O, and to Ti of the surface; counted from free O3's O bonded to O; its sort is unchecked against measurements", "r²SCAN": -8.1, "RPBE": -8.08, "PBEsol": -7.86}, {"member": "bare cubic TaN(100), distorted", "note": "1s of O in O3, bonded to O, and to Ta of the surface; counted from free O3's O bonded to O; its own record has a doubt; its sort is unchecked against measurements. Here the slab is probably too thin or too distorted, so Ta's lines may be off by 0.8 eV, which can be most of a shift, and others are less sure.", "r²SCAN": -7.19, "RPBE": -7.18, "PBEsol": -6.94}], "agreement": {"margin": 0.1, "all methods": {"on_each_member's_sign": {"agree": 2, "disagree": 0}, "on_each_pair's_order": {"agree": 1, "disagree": 0}}, "RPBE against r²SCAN": {"on_each_member's_sign": {"agree": 2, "disagree": 0}, "on_each_pair's_order": {"agree": 1, "disagree": 0}, "mean_difference": 0.015, "mean_absolute_difference_as_percent_of_the_mean_size": 0.2, "mean_absolute_difference_in_changes_between_members_as_percent_of_their_mean_size": 1.1}, "PBEsol against r²SCAN": {"on_each_member's_sign": {"agree": 2, "disagree": 0}, "on_each_pair's_order": {"agree": 1, "disagree": 0}, "mean_difference": 0.245, "mean_absolute_difference_as_percent_of_the_mean_size": 3.2, "mean_absolute_difference_in_changes_between_members_as_percent_of_their_mean_size": 1.1}}}, {"quantity": "shift from free O3's O bonded to 2 O, in eV", "methods_and_checks": ["Plane-wave PAW DFT in VASP 6.6.1, as the difference of total energies with and without a core hole, corrected on a surface for the hole's periodic images. Each functional takes the same structure, which r²SCAN+rVV10 in our DFT code relaxed, mostly from a learned potential's proposal. Each element's binding energies are tied to one measured line, so the functionals' agreement on their size shows little, and it's their changes between members that test them. The runs have a frozen core, and on our test molecules r²SCAN's 2p shifts of Al, Si, P and S were on average 6 to 7% larger than all-electron PySCF's, by up to 0.6 eV, and some metals' were off by as large a share or more. A small shift whose initial- and final-state parts nearly cancel can be off by a larger one. A member with unlike atoms of an element gives the sort that its note names. Unless the quantity names an element, that atom can be of another element from one member to the next, as the one that binds comes first. Outside metals each face has its own zero, its vacuum level, so a change of binding energy between faces includes that of their potentials, and spectra wouldn't show it as it stands. Members can differ in their site and coverage, and their own records have the known errors."], "members": [{"member": "bare TiN(100)", "note": "1s of O in O3, bonded to 2 O; counted from free O3's O bonded to 2 O; its sort is unchecked against measurements", "r²SCAN": -11.7, "RPBE": -11.6, "PBEsol": -11.42}, {"member": "bare cubic TaN(100), distorted", "note": "1s of O in O3, bonded to 2 O; counted from free O3's O bonded to 2 O; its own record has a doubt; its sort is unchecked against measurements. Here the slab is probably too thin or too distorted, so Ta's lines may be off by 0.8 eV, which can be most of a shift, and others are less sure.", "r²SCAN": -11.52, "RPBE": -11.45, "PBEsol": -11.25}], "agreement": {"margin": 0.1, "all methods": {"on_each_member's_sign": {"agree": 2, "disagree": 0}, "on_each_pair's_order": {"agree": 1, "disagree": 0}}, "RPBE against r²SCAN": {"on_each_member's_sign": {"agree": 2, "disagree": 0}, "on_each_pair's_order": {"agree": 1, "disagree": 0}, "mean_difference": 0.085, "mean_absolute_difference_as_percent_of_the_mean_size": 0.7, "mean_absolute_difference_in_changes_between_members_as_percent_of_their_mean_size": 16.7}, "PBEsol against r²SCAN": {"on_each_member's_sign": {"agree": 2, "disagree": 0}, "on_each_pair's_order": {"agree": 1, "disagree": 0}, "mean_difference": 0.275, "mean_absolute_difference_as_percent_of_the_mean_size": 2.4, "mean_absolute_difference_in_changes_between_members_as_percent_of_their_mean_size": 5.6}}}, {"quantity": "shift from the substrate's own line, of a surface atom that the species has changed, in eV", "methods_and_checks": ["Plane-wave PAW DFT in VASP 6.6.1, as the difference of total energies with and without a core hole, corrected on a surface for the hole's periodic images. Each functional takes the same structure, which r²SCAN+rVV10 in our DFT code relaxed, mostly from a learned potential's proposal. Each element's binding energies are tied to one measured line, so the functionals' agreement on their size shows little, and it's their changes between members that test them. The runs have a frozen core, and on our test molecules r²SCAN's 2p shifts of Al, Si, P and S were on average 6 to 7% larger than all-electron PySCF's, by up to 0.6 eV, and some metals' were off by as large a share or more. A small shift whose initial- and final-state parts nearly cancel can be off by a larger one. A member with unlike atoms of an element gives the sort that its note names. Unless the quantity names an element, that atom can be of another element from one member to the next, as the one that binds comes first. Outside metals each face has its own zero, its vacuum level, so a change of binding energy between faces includes that of their potentials, and spectra wouldn't show it as it stands. Members can differ in their site and coverage, and their own records have the known errors."], "members": [{"member": "bare TiN(100)", "note": "2p3/2 of surface Ti bonded to 5 N, and to O of the species; its sort is unchecked against measurements", "r²SCAN": 0.51, "RPBE": 0.41, "PBEsol": 0.38}, {"member": "bare cubic TaN(100), distorted", "note": "4f7/2 of surface Ta bonded to 5 N, and to O of the species; its own record has a doubt; its sort is unchecked against measurements. Here the slab is probably too thin or too distorted, so Ta's lines may be off by 0.8 eV, which can be most of a shift, and others are less sure.", "r²SCAN": -0.02, "RPBE": -0.1, "PBEsol": -0.12}], "agreement": {"margin": 0.1, "all methods": {"on_each_member's_sign": {"agree": 1, "disagree": 0, "too_close_to_tell": 1}, "on_each_pair's_order": {"agree": 1, "disagree": 0}}, "RPBE against r²SCAN": {"on_each_member's_sign": {"agree": 1, "disagree": 0, "too_close_to_tell": 1}, "on_each_pair's_order": {"agree": 1, "disagree": 0}, "mean_difference": -0.09, "mean_absolute_difference_as_percent_of_the_mean_size": 34.0, "mean_absolute_difference_in_changes_between_members_as_percent_of_their_mean_size": 3.8}, "PBEsol against r²SCAN": {"on_each_member's_sign": {"agree": 1, "disagree": 0, "too_close_to_tell": 1}, "on_each_pair's_order": {"agree": 1, "disagree": 0}, "mean_difference": -0.115, "mean_absolute_difference_as_percent_of_the_mean_size": 43.4, "mean_absolute_difference_in_changes_between_members_as_percent_of_their_mean_size": 5.7}}}]}